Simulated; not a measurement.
{"formula": "CuNiSbS3", "space_group": "P2_12_12_1", "property": "spin–orbit splittings at the band edges", "method": {"name": "r²SCAN with spin–orbit coupling", "program": "dft", "known_error": "In our tests on 11 semiconductors with no atom heavier than tellurium, r²SCAN's split-off energies were typically 5% under the measured ones (in Carrier and Wei, arXiv:cond-mat/0403409), while its gaps are usually too narrow, and its spin splittings have had only one test against measurement (Sakano et al., arXiv:1205.3005)."}, "notes": ["The bands, and so the gap, were made self-consistent with spin–orbit coupling, with no atom moved.", "Coordinates of k are in the reciprocal axes of the conventional cell.", "The remaining notes are on the crystal's structure and ground state.", "r²SCAN puts Cu's and Ag's filled d levels too high, so such a compound's gap is typically 0.6 to 1.1 eV too narrow, and can close."], "structure": {"cell": {"a": 4.907, "b": 7.44, "c": 12.326}, "sites": [["Cu", "4a", 0.0201, 0.1209, 0.4366], ["Ni", "4a", 0.0081, 0.6291, 0.7488], ["Sb", "4a", 0.0458, 0.1275, 0.1331], ["S", "4a", 0.2146, 0.1253, 0.9094], ["S", "4a", 0.223, 0.6296, 0.9075], ["S", "4a", 0.2191, 0.3768, 0.7045]], "relaxed_in": "r²SCAN", "starting_structure": "a calculated one from the Materials Project"}, "values": {"r²SCAN_gap_without_the_coupling_eV": 0.5, "r²SCAN_gap_with_the_coupling_eV": 0.48, "valence_top_at": "near k = (0.35, 0, 0)", "conduction_bottom_at": "near k = (0.35, 0, 0)", "valence_spin_splitting_meV": 23, "conduction_spin_splitting_meV": 12}, "ground_state": {"method": "r²SCAN", "program": "dft", "energy_above_hull_meV_per_atom": 0, "magnetic_order": "none"}, "notes_on_the_results": {"notes": ["Without the coupling, neither edge is a threefold level that lies clear of the other bands, so no split-off energy is given.", "Spins at the valence edge: the band's two branches lie 23 meV apart. The edge lies 0.187 Å⁻¹ from the zone-boundary point k = (0.5, 0, 0), where time reversal makes them meet, and 155 meV higher than the band there. That is more than the splitting, so the edge has been moved by something else, and no linear coefficient describes it. Close to that point the band's branches part by 2αk, with α of 1.07 eV Å along [1 0 0] and next to nothing across it, which doesn't count as the edge's.", "Spins at the conduction edge: the band's two branches lie 12 meV apart. The edge lies 0.187 Å⁻¹ from the zone-boundary point k = (0.5, 0, 0), where time reversal makes them meet, and 176 meV lower than the band there. That is more than the splitting, so the edge has been moved by something else, and no linear coefficient describes it."]}, "run_times": {"this_property": ["r²SCAN+SOC single point with band energies (24 atoms, 36 k-points, with a search for the band edges over many further k-points): 2.9 min on 16 vCPUs (AMD EPYC)."]}}